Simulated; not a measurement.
{"formula": "Y5Co2Si", "space_group": "I4/mcm", "property": "Bader charges", "method": {"name": "r²SCAN, with Bader's analysis of the density", "program": "our DFT code", "known_error": "In our tests on over 100 crystals, our DFT code's and VASP's mean charges of an element differed by 0.01 e in the median, and by about 0.3 e at most, in perchlorates, where our DFT code's match a calculation with all the electrons."}, "notes": ["Sites are numbered by element in the order of the structure's list, and are given only where an element's atoms differ by 0.05 e or more.", "A Bader charge is not an oxidation state: in a salt it's usually smaller, and in an alloy it also counts how the atoms share the space.", "Our own script averages the atoms' charges, and gives any maximum of the density on a bond between two like atoms of a non-metal or metalloid to those atoms.", "Electrons between the atoms, as in an electride, count as an atom's unless the density has a maximum there.", "The remaining notes are on the crystal's structure and ground state.", "r²SCAN puts the magnetic metals Cr, Fe and Co too low in energy beside many of their compounds, so one that has been made can seem unstable, most of all where that element is among its competing phases.", "r²SCAN can give a metal moments that are too large, or that the real one lacks, and can choose the wrong order."], "structure": {"cell": {"a": 7.419, "c": 13.709}, "sites": [["Y", "4c", 0, 0, 0], ["Y", "16l", 0.1701, 0.6701, 0.1419], ["Co", "8h", 0.393, 0.893, 0], ["Si", "4a", 0, 0, 0.25]], "relaxed_in": "r²SCAN", "starting_structure": "a calculated one from the Alexandria database"}, "values": {"mean_charges_e": {"Y": 1.31, "Co": -2.0, "Si": -2.54}, "charges_of_unlike_sites_e": {"Y1": 1.25, "Y2": 1.32}, "mean_basin_volumes_Å3": {"Y": 19.2, "Co": 27.3, "Si": 38.1}}, "ground_state": {"method": "r²SCAN", "program": "our DFT code", "energy_above_hull_meV_per_atom": 52, "magnetic_order": "antiferromagnetic"}, "run_times": {"this_property": ["Our DFT code, r²SCAN single point with Bader charges (32 atoms, 128 k-points, spin-polarised): 2.0 min on 16 vCPUs (AMD EPYC)."]}}